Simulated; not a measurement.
{"formula": "Ti2Ru3As2", "space_group": "R3m", "property": "large polarons", "method": {"name": "r²SCAN, by Fröhlich's model and Feynman's solution of it, from the band masses, the Born charges and the vibrations at Γ", "program": "dft", "known_error": "In our tests on six simple semiconductors and halides, the electrons' coupling lay within 20% of the value that follows from measurements in five (listed by Devreese, arXiv:cond-mat/0004497) and was half of it in CuCl (whose measured phonon we took from memory), and holes, edges of d or f bands and compounds of Pb, Bi or Po weren't tested."}, "notes": ["Spin–orbit coupling is left out. Where an edge is made of the levels of As, other than s levels, it can change that carrier's mass severalfold, and the other values change with the mass.", "Masses are in electron masses, at the polar phonons' energy from each band edge, and α is the Fröhlich coupling. The model leaves out short-range forces, which can trap a carrier whatever its α.", "Here k is in the reciprocal vectors of the cell that is given."], "caution": "Some of these results are doubtful; see the notes after them.", "structure": {"cell": {"a": 4.211, "c": 20.565}, "sites": [["Ti", "3a", 0, 0, 0], ["Ti", "3a", 0, 0, 0.4889], ["Ru", "3a", 0, 0, 0.1227], ["Ru", "3a", 0, 0, 0.6173], ["Ru", "3a", 0, 0, 0.8719], ["As", "3a", 0, 0, 0.2523], ["As", "3a", 0, 0, 0.7403]], "relaxed_in": "r²SCAN", "starting_structure": "a calculated one from the Open Quantum Materials Database"}, "values": {"electron_frohlich_coupling": null, "electron_polaron_binding_meV": null, "electron_polaron_mass_m_e": null, "hole_frohlich_coupling": 0.233, "hole_polaron_binding_meV": 8.8, "hole_polaron_mass_m_e": 0.43, "mean_longitudinal_polar_phonon_meV": 38}, "ground_state": {"method": "r²SCAN", "program": "dft", "energy_above_hull_meV_per_atom": 29, "magnetic_order": "none"}, "notes_on_the_results": {"notes": ["ε∞ is 26.38 and ε₀ is 52.3, and 1/ε∞ − 1/ε₀, as a mean over directions, is 0.0188. The longitudinal polar modes that screen most lie between 27 and 41 meV.", "Electrons, at the zone-boundary point k = (0, 0.5, 1): the conductivity mass is 0.76, and α uses ⟨√m⟩² = 0.79. Summed over the polar modes, α is 0.32, and with a mean phonon of 38 meV the length √(ħ/2mω) is 11.3 Å. The polaron is bound by 12.0 meV, and its mass is 0.80. None of these numbers for the electrons counts as a value, since in r²SCAN another valley at Γ, or a flat stretch of the band, lies within 0.05 eV of their edge, and the model leaves that out.", "Holes, at Γ: the conductivity mass is 0.42, and α uses ⟨√m⟩² = 0.43, over 2 bands. Summed over the polar modes, α is 0.23, and with a mean phonon of 38 meV the length √(ħ/2mω) is 15.3 Å. The polaron is bound by 8.8 meV, and its mass is 0.43. By direction and band, the masses run from about 0.19 to 1.4 or more, so one mass stands for them only roughly.", "With so narrow a calculated gap, ε∞ and a light band's mass can be far off, and the polarons' values with them.", "The remaining notes are on the crystal's structure and ground state.", "At its size, the gap in r²SCAN is typically 20 to 40% too narrow, by our tests, and can be under half the real one."]}, "run_times": {"this_property": ["r²SCAN DFPT Γ-point phonons, permittivity and Born charges with their ground state (7 atoms, 392 k-points, further k-points of its own for the field's response): 32 s on 16 vCPUs (AMD EPYC).", "r²SCAN single point with band energies, 5 runs (7 atoms, 242 k-points): from 11 s (bands at 12 k-points) to 49 s (bands at 98 k-points) on 4 vCPUs (Intel Xeon), summing to 1.8 min.", "Together these used 16 vCPU-minutes."]}}